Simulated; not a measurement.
{"formula": "Ge2TeS", "space_group": "P2_1/m", "property": "Seebeck coefficient against doping and temperature", "of": {"carriers": "electrons"}, "method": {"name": "Boltzmann equation at a constant relaxation time, on r²SCAN's bands with spin–orbit coupling", "program": "The DFT code and BoltzTraP2 26.3.1", "known_error": "In our tests on 18 doped crystals with gaps under 1 eV in r²SCAN, it missed 76 measured coefficients by 24 μV/K in the median, and nine in ten by under 100. Our checks add no k-points between the lines that a note describes, so a value can occasionally be off by several times what they show, above all where many bands cross near an edge, as in a supercell."}, "notes": ["The undoped values hang on the gap, and the coefficient above all on the assumption that electrons and holes have the same relaxation time. At 300 K they hold only for a perfect crystal, since a real one's defects can outnumber so few carriers.", "Each mass is that of one parabolic band with as many electrons and the same conductivity or Seebeck coefficient. Those are of the electrons alone, and count the undoped crystal's own among them.", "The values without an axis are for grains of all orientations side by side. In so low a symmetry the axes are the conductivity's principal ones, which are found anew at each doping and temperature.", "While one sign of carrier conducts, the coefficient depends on how the relaxation time changes with energy, and not on its length. The second set of values has scattering in proportion to the density of states, which in doped crystals missed measurements by more, nearly always falling short, and sometimes had the wrong sign.", "Doping only moves the Fermi level in the static crystal's bands, which is crude at 10²¹ per cm³. Phonon drag and polarons are left out, and whether the crystal can be so doped or so heated isn't calculated."], "caution": "Some of these results are doubtful; see the notes after them.", "values": {"net_doping_per_cm3": [1e+18, 1e+19, 1e+20, 1e+21], "seebeck_coefficient_microvolt_per_K": {"300 K": [-435, -243, -99, -71], "600 K": [-521, -373, -208, -119], "900 K": [39, -374, -292, -154]}, "seebeck_coefficient_with_scattering_by_density_of_states_microvolt_per_K": {"300 K": [-378, -188, -42, -21], "600 K": [-418, -273, -96, -33], "900 K": [29, -259, -156, -54]}, "seebeck_coefficient_by_axis_microvolt_per_K": {"best conducting": {"300 K": [-433, -241, -92, -74], "600 K": [-518, -361, -195, -116], "900 K": [47, -364, -279, -147]}, "second": {"300 K": [-451, -261, -121, -66], "600 K": [-518, -409, -240, -124], "900 K": [91, -378, -321, -168]}, "third": {"300 K": [-433, -244, -136, -61], "600 K": [-555, -424, -259, -121], "900 K": [-114, -432, -332, -168]}}, "conductivity_over_relaxation_time_1e18_per_ohm_m_s": {"300 K": [0.082, 0.82, 7.7, 60], "600 K": [0.079, 0.75, 7.1, 59], "900 K": [0.42, 0.77, 6.5, 57]}, "conductivity_over_relaxation_time_by_axis_1e18_per_ohm_m_s": {"best conducting": {"300 K": [0.2, 2.0, 18, 120], "600 K": [0.18, 1.7, 16, 120], "900 K": [0.91, 1.7, 14, 120]}, "second": {"300 K": [0.027, 0.27, 3.1, 34], "600 K": [0.033, 0.31, 3.2, 33], "900 K": [0.24, 0.38, 3.3, 33]}, "third": {"300 K": [0.018, 0.18, 1.8, 25], "600 K": [0.022, 0.2, 2.2, 25], "900 K": [0.13, 0.26, 2.4, 24]}}, "undoped_seebeck_coefficient_microvolt_per_K": {"300 K": 314, "600 K": 192, "900 K": 137}, "undoped_seebeck_coefficient_with_scattering_by_density_of_states_microvolt_per_K": {"300 K": 614, "600 K": 201, "900 K": 98}, "undoped_seebeck_coefficient_by_axis_microvolt_per_K": {"best conducting": {"300 K": 109, "600 K": 149, "900 K": 148}, "second": {"300 K": 787, "600 K": 361, "900 K": 182}, "third": {"300 K": 442, "600 K": 122, "900 K": -28}}, "undoped_conductivity_over_relaxation_time_1e18_per_ohm_m_s": {"300 K": 3e-05, "600 K": 0.028, "900 K": 0.43}, "undoped_conductivity_over_relaxation_time_by_axis_1e18_per_ohm_m_s": {"best conducting": {"300 K": 5.8e-05, "600 K": 0.058, "900 K": 0.93}, "second": {"300 K": 2.3e-05, "600 K": 0.018, "900 K": 0.25}, "third": {"300 K": 9.1e-06, "600 K": 0.0081, "900 K": 0.12}}, "undoped_carriers_of_each_sign_per_cm3": {"300 K": 130000000000000.0, "600 K": 1.4e+17, "900 K": 2.5e+18}, "fermi_level_above_the_conduction_band_bottom_eV": {"300 K": [-0.06, 0.0, 0.11, 0.3], "600 K": [-0.19, -0.07, 0.07, 0.29], "900 K": [-0.27, -0.18, 0.01, 0.26]}, "conductivity_mass_in_electron_masses": {"300 K": [0.34, 0.34, 0.36, 0.47], "600 K": [0.37, 0.38, 0.4, 0.47], "900 K": [0.42, 0.42, 0.43, 0.49]}, "seebeck_mass_in_electron_masses": {"300 K": [0.63, 0.64, 0.77, 2.4], "600 K": [0.89, 0.91, 1.1, 2.2], "900 K": [1.3, 1.4, 1.5, 2.1]}, "highest_power_factor_over_relaxation_time_1e10_W_per_m_K2_s": {"300 K": 30, "600 K": 84, "900 K": 140}, "doping_at_that_power_factor_per_cm3": {"300 K": 1e+21, "600 K": 1e+21, "900 K": 1e+21}, "seebeck_coefficient_at_that_power_factor_microvolt_per_K": {"300 K": -71, "600 K": -119, "900 K": -154}, "with_a_coefficient_of_at_least_100_microvolt_per_K": {"highest_power_factor_over_relaxation_time_1e10_W_per_m_K2_s": {"300 K": 7.6}, "doping_at_that_power_factor_per_cm3": {"300 K": 1e+20}, "seebeck_coefficient_at_that_power_factor_microvolt_per_K": {"300 K": -100}}, "gap_of_these_bands_eV": 0.57}, "structure": {"cell": {"a": 5.981, "b": 4.016, "c": 8.498, "beta": 98.33}, "sites": [["Ge", "2e", 0.226, 0.25, 0.4589], ["Ge", "2e", 0.2253, 0.25, 0.9159], ["Te", "2e", 0.7213, 0.25, 0.8564], ["S", "2e", 0.8316, 0.25, 0.3676]], "relaxed_in": "r²SCAN", "starting_structure": "a calculated one from the Alexandria database"}, "ground_state": {"method": "r²SCAN", "program": "dft", "energy_above_hull_meV_per_atom": 106, "magnetic_order": "none"}, "notes_on_the_results": {"notes": ["The undoped crystal's own electrons and holes change the coefficient by 10 μV/K or more up to 10¹⁸ per cm³ at 600 K and up to 10¹⁹ at 900 K, and the second set's often at heavier doping and lower temperature too. Those values, of which some even have their sign reversed, hang on the gap, and on giving electrons and holes the same relaxation time. r²SCAN usually makes a gap too narrow. HSE06 gives these bands a gap of 0.83 eV.", "The bands have a gap of 0.57 eV, against a gap of 0.59 eV without spin–orbit coupling.", "Within 0.3 eV of their bottom, the conduction bands have minima at the zone-boundary point k = (0.5, 0, −0.5) (one valley) and at a point near k = (0.43, 0.44, 0.06) (4 valleys, 0.19 eV higher). Here k is in the reciprocal axes of the conventional cell. Valleys with a barrier of under 15 meV between them count as one. Where two bands cross, the interpolation can make the crossing look like a valley.", "The sums count the calculated bands' states within 1.2 eV of the band edges, with BoltzTraP2's limit on the Fermi function's argument (fd._FD_XMAX) set to 60. For the second set, our script finds the mean squared velocity at each energy in bins of 0.005 meV, on up to eight randomly shifted k-meshes.", "BoltzTraP2 interpolated the bands from 1,646 k-points that symmetry leaves distinct, and misses further points near the edges by about 5 meV. The crystal's lattice planes lie up to 8.4 Å apart, so each k-point near a band edge was put on a line of 16 across the zone, at right angles to those planes. As a check, the sums were repeated with lines of half as many, and with a Fourier series that is smoother from one line to the next, each time with other random shifts. That changes the given tables of Seebeck coefficients and conductivities by 2% or less, with a coefficient's size taken as at least 86 μV/K and at most 500.", "The highest power factor is sought among the dopings of 10¹⁷ to 10²¹ per cm³ that give the coefficient the carriers' own sign, and leave the Fermi level within 0.5 eV of the gap. At 300, 600 and 900 K it is still rising at one of those limits. At 300 K its coefficient is under 100 μV/K in size, so the carriers' own conduction of heat would leave a poor thermoelectric.", "The remaining notes are on the crystal's structure and ground state.", "Without spin–orbit coupling, a narrow gap in r²SCAN of a compound of Sb, Te, Hg or Tl can be too wide as well as too narrow."]}, "run_times": {"this_property": ["r²SCAN+SOC single point with band energies, 4 runs (8 atoms, 105 k-points): from 15 s (bands at 45 k-points) to 48 s (bands at 262 k-points) on 16 vCPUs (AMD EPYC), summing to 2.1 min.", "r²SCAN+SOC single point with band energies, 5 runs (8 atoms, 105 k-points): from 2.4 min to 5.3 min (both of those: bands at 206 k-points) on 4 vCPUs (Intel Xeon), summing to 20 min.", "BoltzTraP2, band interpolation and Boltzmann transport, 2 runs (8 atoms, 9 bands): 1.9 min (1,646 irreducible k-points) and 1.9 min (1,314 irreducible k-points) on 16 vCPUs (AMD EPYC).", "BoltzTraP2, band interpolation and Boltzmann transport (8 atoms, 9 bands, 1,646 irreducible k-points): 59 s on 4 vCPUs (AMD EPYC).", "BoltzTraP2, band interpolation and search for valleys (8 atoms, 9 bands, 623 irreducible k-points): 26 s on 4 vCPUs (AMD EPYC).", "Together these used 3.0 vCPU-hours."]}}